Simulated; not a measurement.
{"formula": "Ba3Sr3As2P4", "space_group": "P-62m", "property": "surface energy and band edges", "of": {"face": "(1 1 -2 0)", "terminations": ["2 Ba, with Ba at 0.43 Å beneath it as cut", "Sr, with 2 Sr at 0.26 Å beneath it as cut"]}, "method": {"name": "r²SCAN+rVV10 on a slab, with HSE06 for the band edges that are marked so", "program": "dft", "known_error": "In our tests on ten faces, ionisation energies were on average 0.4 eV off in HSE06 and 0.8 in r²SCAN, and up to 1.1 and 1.7 too low (MgO), and seven faces' affinities 0.3 and 0.4 eV off on average, and up to 0.9 and 1.2; the surface energy is untested."}, "notes": ["The band edges are the crystal's own, and leave out the face's states in the gap, which either side may hold.", "The cut breaks 4.4 Ba–P (3.32 Å), 4.4 Sr–P (3.07 Å), 2.2 Ba–As (3.30 Å) and 2.2 Sr–As (3.22 Å) bonds per nm², for the two new faces together.", "The slab's two sides differ, so its energy and stress are their means, and any pair of numbers is in the order of the terminations.", "The slab is bare and stoichiometric. A learned potential (PET-OMat) chose its cut and starting positions, from which r²SCAN+rVV10 relaxed it, with its middle held. A reconstruction may have been missed."], "caution": "Some of these results are doubtful; see the notes after them.", "structure": {"cell": {"a": 8.29, "c": 6.335}, "sites": [["Ba", "3f", 0.368, 0, 0], ["Sr", "3g", 0.6878, 0, 0.5], ["As", "2e", 0, 0, 0.1983], ["P", "4h", "1/3", "2/3", 0.3199]], "relaxed_in": "r²SCAN+rVV10", "starting_structure": "a calculated one from the Open Quantum Materials Database", "slab": {"atoms": 60, "thickness_A": 20.7, "surface_cell": {"a": 6.34, "b": 14.36, "gamma": 90.0}}}, "values": {"mean_surface_energy_J_per_m2": 0.76, "ionisation_energy_eV": [1.73, 1.95], "electron_affinity_eV": [1.0, 1.22], "ionisation_energy_hse06_eV": [1.89, 2.1], "electron_affinity_hse06_eV": [0.75, 0.96], "filled_surface_states_above_valence_top_eV": 0.16, "mean_tensile_surface_stress_averaged_over_directions_N_per_m": 0.5, "outer_atoms_move_out_from_slab_middle_A": [{"Ba": -0.2}, {"Sr": -0.28}]}, "ground_state": {"method": "r²SCAN+rVV10", "program": "dft", "energy_above_hull_meV_per_atom": 11, "magnetic_order": "none"}, "notes_on_the_results": {"notes": ["The ionisation energy lies outside the usual range, so it may be wrong.", "Another cut of this face gives 0.87 J/m², as the mean of its two sides.", "The remaining notes are on the crystal's structure and ground state.", "At its size, the gap in r²SCAN+rVV10 is typically 20 to 40% too narrow, by our tests, and can be under half the real one."]}, "run_times": {"this_property": ["The learned potential PET-OMat, first guess at the structure, which DFT may not use (12 atoms): 7 s on 4 vCPUs (Intel Xeon).", "The learned potential PET-OMat, screening and relaxations of candidate slabs, 3 runs (at most 128 atoms): from 59 s (1 face) to 4.5 min (12 faces) on 16 vCPUs (AMD EPYC), summing to 7.0 min.", "r²SCAN+rVV10 single point, 26 runs: from 15 s (24 atoms, 54 k-points) to 14 min (120 atoms, 24 k-points, cell with vacuum) on 16 vCPUs, summing to 75 min.", "r²SCAN+rVV10 single point, 4 runs: from 29 s (24 atoms, 6 k-points, cell with vacuum) to 45 s (12 atoms, 96 k-points) on 4 vCPUs (Intel Xeon), summing to 2.3 min.", "r²SCAN+rVV10 relaxation in a fixed cell, 12 runs (cell with vacuum): from 29 s (24 atoms, 12 k-points, 5 steps) to 7.9 min (72 atoms, 6 k-points, 14 steps) on 16 vCPUs (Intel Xeon), summing to 33 min.", "r²SCAN+rVV10 single point with band energies, 3 runs (cell with vacuum): from 52 s (36 atoms, 20 k-points, bands at 16 k-points) to 12 min (120 atoms, 6 k-points, bands at 14 k-points) on 16 vCPUs (Intel Xeon), summing to 14 min.", "r²SCAN+rVV10 single point with band energies (12 atoms, 80 k-points, bands at 1 k-point): 15 s on 4 vCPUs (Intel Xeon).", "HSE06 single point with band energies (12 atoms, 80 k-points, bands at 1 k-point): 51 s on 16 vCPUs (Intel Xeon).", "HSE06 single point, 5 runs (cell with vacuum): from 57 s (24 atoms, 6 k-points) to 12 min (72 atoms, 4 k-points) on 16 vCPUs (Intel Xeon), summing to 24 min.", "Together these used 41 vCPU-hours.", "These runs were for 5 cuts of its faces together."]}}